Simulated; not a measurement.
{"formula": "NbNiRuPt", "space_group": "Pmmm", "property": "magnetic ground state among collinear orders", "method": {"name": "r²SCAN", "program": "dft", "known_error": "On metals of V to Ni other than oxides and halides in our tests, it told rightly whether a magnet has a net moment or is an antiferromagnet in 82 of 96, made strong magnets' net moments 14% too large on average, and gave moments to 13 of 22 that have no magnetic order. Its competing phases and elements may have used any of our builds. Put on one zero, their energies agreed within 0.13 meV per atom in nine of ten, but about one magnetic run in fifty ended in another state."}, "notes": ["The moments are spins alone, and a site's is that within a sphere whose radius is about 0.4 of its atom's shortest bond.", "The values with spin–orbit coupling rest on a further run, with no atom moved and the spins started along c. All the others leave it out.", "Moments that are too large can reverse the polarisation's sign, as they do in iron.", "In our tests r²SCAN made most magnetic metals' net moments too large, a few by over half. A weak moment can be several times too large, and even a large one may not be real."], "caution": "Some of these results are doubtful; see the notes after them.", "structure": {"cell": {"a": 3.716, "b": 3.769, "c": 4.028}, "sites": [["Nb", "1a", 0, 0, 0], ["Ni", "1g", 0, 0.5, 0.5], ["Ru", "1f", 0.5, 0.5, 0], ["Pt", "1d", 0.5, 0, 0.5]], "relaxed_in": "r²SCAN", "starting_structure": "a calculated one from the Alexandria database"}, "values": {"magnetic_order": "ferromagnetic", "kind_of_order_is_decided_in_this_method": true, "net_moment_μB_per_formula_unit": 0.7, "magnetisation_T": 0.15, "site_moments_μB": {"Nb": -0.1, "Ni": 0.51, "Ru": 0.29, "Pt": 0.12}, "spin_polarisation_at_fermi_level_percent": -45, "with_spin_orbit": {"sizes_of_spin_moments_μB": {"Ni": 0.5, "Ru": 0.28}, "net_spin_moment_μB_per_formula_unit": 0.7}, "without_it_on_the_same_k_points": {"sizes_of_spin_moments_μB": {"Ni": 0.51, "Ru": 0.29}, "net_spin_moment_μB_per_formula_unit": 0.71}, "list_of_orders": [{"order": "parallel spins", "energy_meV_per_magnetic_atom": 0}, {"order": "spins opposed in all of the Ni–Ni pairs at 3.72 Å, all at 3.77 Å and all at 4.03 Å (no moment on Ru)", "energy_meV_per_magnetic_atom": 14.5}, {"order": "spins opposed in all of the Ni–Ni pairs at 3.72 Å, all at 3.77 Å and none at 4.03 Å (0.3 μB on Ni and no moment on Ru)", "energy_meV_per_magnetic_atom": 18.2}, {"order": "spins opposed in none of the Ni–Ni pairs at 3.72 Å, none at 3.77 Å and all at 4.03 Å (0.2 μB on Ni and no moment on Ru)", "energy_meV_per_magnetic_atom": 18.5}]}, "ground_state": {"method": "r²SCAN", "program": "dft", "energy_above_hull_meV_per_atom": 17}, "notes_on_the_results": {"notes": ["By their coarse meshes of k-points, the list's energies can be several meV off.", "The polarisation is averaged over about 0.1 eV, and is negative since it favours the minority spin.", "This is the lowest state found from 11 collinear starts. The list's distances and energies, per Ni or Ru atom, are from rougher runs with fewer k-points, on the structure relaxed from parallel spins. With the two compared states relaxed and with the full k-points, the best other state lies 13.5 meV per Ni or Ru atom higher. The list leaves out further states, from +19.9 up."]}}